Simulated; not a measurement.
{"formula": "Ba2Au2Zn3", "space_group": "C2/m", "property": "plasma frequency and Fermi velocity", "method": {"name": "r²SCAN", "program": "The DFT code and BoltzTraP2 26.3.1", "known_error": "In our tests on 28 metals, its plasma frequencies missed the measured ones by 13% in the median and were mostly too high, most of all in the magnets Fe and FeSn, at 1.7 and 2.6 times the measured."}, "notes": ["BoltzTraP2 interpolated the bands from 947 irreducible k-points. The sums over the Fermi surface are at 300 K, without spin–orbit coupling. The plasma frequency is Drude's, unscreened. All electrons are taken to have one mean free path λ, which isn't calculated. Correlations that make electrons heavier are left out."], "values": {"plasma_frequency_eV": 3.65, "rms_fermi_velocity_1e5_m_per_s": 4.44, "resistivity_times_mean_free_path_1e-16_ohm_m2": 18.7, "lowest_plasma_frequency_eV": 2.93, "highest_plasma_frequency_eV": 4.42, "resistivity_times_mean_free_path_along_best_axis_1e-16_ohm_m2": 13.6, "resistivity_times_mean_free_path_along_worst_axis_1e-16_ohm_m2": 25.3}, "structure": {"cell": {"a": 11.984, "b": 4.246, "c": 7.914, "beta": 119.85}, "sites": [["Ba", "4i", 0.3702, 0, 0.2443], ["Au", "4i", 0.3631, 0, 0.7936], ["Zn", "2a", 0, 0, 0], ["Zn", "4i", 0.1565, 0, 0.4259]], "relaxed_in": "r²SCAN", "starting_structure": "a calculated one from the Alexandria database"}, "ground_state": {"method": "r²SCAN", "program": "dft", "energy_above_hull_meV_per_atom": 84, "magnetic_order": "none"}, "notes_on_the_results": {"notes": ["The plasma frequency is 4.42 eV along b, 3.43 at 11° from the normal to the ab plane and 2.93 at 11° from a, with a root mean square of 3.65. On their own k-mesh, these sums have 0.65 states per eV and atom at the Fermi level.", "The resistivity times λ is 13.6 × 10⁻¹⁶ Ω m² along b, 21.2 at 9° from the normal to the ab plane and 25.3 at 9° from a, with a harmonic mean of 18.7."]}, "run_times": {"this_property": ["r²SCAN single point with band energies, 5 runs (7 atoms, 240 k-points): from 7 s (bands at 128 k-points) to 22 s (bands at 357 k-points) on 16 vCPUs, summing to 74 s.", "BoltzTraP2, band interpolation and Boltzmann transport, 3 runs (7 atoms): from 4 s (4 bands, 128 irreducible k-points) to 7 s (5 bands, 947 irreducible k-points) on 4 vCPUs (AMD EPYC), summing to 16 s.", "Together these used 21 vCPU-minutes."]}}